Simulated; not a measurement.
{"formula": "Li2Ca5F12", "space_group": "C2/m", "property": "band gap", "method": {"name": "HSE06, without phonons or spin–orbit coupling, but for the values that name the coupling", "program": "dft"}, "notes": ["Coordinates of k are in the reciprocal axes of the conventional cell."], "values": {"band_gap_eV": 8.64, "gap_type": "indirect", "valence_top_at": "zone-boundary point k = (1, 0, −0.5)", "conduction_bottom_at": "Γ", "least_direct_gap_eV": 8.67, "least_direct_gap_at": "Γ", "band_gap_with_spin_orbit_eV": 8.63}, "structure": {"cell": {"a": 12.349, "b": 5.795, "c": 7.285, "beta": 107.12}, "sites": [["Li", "4g", 0, 0.2189, 0], ["Ca", "2c", 0, 0, 0.5], ["Ca", "4i", 0.3131, 0, 0.154], ["Ca", "4i", 0.3177, 0, 0.6587], ["F", "4i", 0.0029, 0, 0.8026], ["F", "4i", 0.4983, 0, 0.2005], ["F", "8j", 0.1559, 0.2496, 0.5734], ["F", "8j", 0.1701, 0.263, 0.0907]], "relaxed_in": "r²SCAN", "starting_structure": "a calculated one from the Alexandria database"}, "ground_state": {"method": "r²SCAN", "program": "dft", "energy_above_hull_meV_per_atom": 67, "band_gap_eV": 7.27, "magnetic_order": "none"}, "notes_on_the_results": {"notes": ["The gap with spin–orbit coupling is HSE06's, less the 0.01 eV that the coupling takes from the gap in r²SCAN on this structure."], "on_the_method": {"known_error": "In our tests on 19 halides to which it gave over 6 eV, HSE06 was 2 eV narrower than the measured gap on average."}}, "run_times": {"this_property": ["HSE06 single point with band energies (19 atoms, 30 k-points, bands at 5 k-points): 26 s on 16 vCPUs (Intel Xeon).", "r²SCAN+SOC single point with band energies (19 atoms, 48 k-points, with a search for the band edges over many further k-points): 20 s on 16 vCPUs (Intel Xeon).", "Together these used 12 vCPU-minutes.", "Of these, the runs added for a study of the band edges with spin–orbit coupling (methods run: r²SCAN+SOC) used 5.3 vCPU-minutes.", "A calculation may also rest on runs that weren't added for it."]}}